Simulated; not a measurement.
{"formula": "CaZrSi2O7", "space_group": "C2", "property": "surface energy and band edges", "of": {"face": "(1 1 -1)", "terminations": ["O, with O at 0.37 Å and Zr at 0.47 Å beneath it as cut", "O, with Ca at 0.20 Å beneath it as cut"]}, "method": {"name": "r²SCAN on a slab", "program": "dft"}, "notes": ["The slab's two sides differ, so its energy and stress are their means, and any pair of numbers is in the order of the terminations.", "The slab is bare and stoichiometric. A learned potential (PET-OMat) chose its cut.", "The remaining notes are on the crystal's structure and ground state.", "The gap in r²SCAN is typically 20 to 30% too narrow, by our tests."], "caution": "Some of these results are doubtful; see the notes after them.", "values": {"mean_surface_energy_J_per_m2": null, "ionisation_energy_eV": null, "electron_affinity_eV": null}, "structure": {"cell": {"a": 6.855, "b": 8.675, "c": 4.69, "beta": 101.52}, "sites": [["Ca", "2a", 0, 0, 0], ["Zr", "2a", 0, 0.6084, 0], ["Si", "4c", 0.2132, 0.2858, 0.4186], ["O", "2b", 0, 0.2338, 0.5], ["O", "4c", 0.1247, 0.7929, 0.2802], ["O", "4c", 0.1909, 0.4469, 0.2366], ["O", "4c", 0.235, 0.6464, 0.7872]], "relaxed_in": "r²SCAN", "starting_structure": "a measured one from the Crystallography Open Database", "slab": {"atoms": 55, "thickness_A": 18.9, "surface_cell": {"a": 5.53, "b": 6.79, "gamma": 105.9}}}, "ground_state": {"method": "r²SCAN", "program": "dft", "energy_above_hull_meV_per_atom": 9, "magnetic_order": "none"}, "notes_on_the_results": {"notes": ["As cut, the slab has an electric field inside, from a polar cut or from charge that passes between its sides, and it wasn't relaxed. Another termination of this face needn't have one. Such a field tilts a slab's levels, and makes its energy depend on its thickness. So its figures are unreliable, and none is given as a value.", "The cut breaks 5.5 Ca–O (2.29 to 2.62 Å), 5.5 Zr–O (2.08 to 2.14 Å) and 2.8 Si–O (1.65 Å) bonds per nm², besides 2.8 Ca–O (3.10 Å) contacts, for the two new faces together."], "on_the_method": {"known_error": "None applies, since it gives no value."}}, "run_times": {"this_property": ["The learned potential PET-OMat, first guess at the structure, which DFT may not use (11 atoms): 10 s on 4 vCPUs (AMD EPYC).", "The learned potential PET-OMat, screening and relaxations of candidate slabs, 6 runs (at most 128 atoms): from 1.8 min (1 face) to 14 min (14 faces) on 16 vCPUs, summing to 24 min.", "r²SCAN single point, 20 runs: from 10 s (66 atoms, 4 k-points, cell with vacuum) to 5.5 min (110 atoms, 40 k-points, cell with vacuum) on 16 vCPUs, summing to 24 min.", "r²SCAN single point, 3 runs: from 11 s (11 atoms, 90 k-points) to 26 s (22 atoms, 54 k-points) on 4 vCPUs (Intel Xeon), summing to 52 s.", "r²SCAN single point, 3 runs: from 14 s (11 atoms, 90 k-points) to 26 s (22 atoms, 60 k-points) on 4 vCPUs (Intel Xeon), summing to 55 s.", "r²SCAN relaxation in a fixed cell, 4 runs (6 k-points, cell with vacuum): from 34 s (66 atoms, 7 steps) to 2.5 min (110 atoms, 8 steps) on 16 vCPUs (Intel Xeon), summing to 5.8 min.", "r²SCAN single point with band energies, 2 runs (110 atoms, cell with vacuum): 2.9 min (9 k-points, bands at 16 k-points) and 5.0 min (6 k-points, bands at 17 k-points) on 16 vCPUs (Intel Xeon).", "r²SCAN single point with band energies, 2 runs (11 atoms, bands at 1 k-point): 10 s (36 k-points) and 11 s (54 k-points) on 4 vCPUs (Intel Xeon).", "HSE06 single point with band energies (11 atoms, 36 k-points, bands at 3 k-points): 7 s on 16 vCPUs (AMD EPYC).", "HSE06 single point (66 atoms, 4 k-points, cell with vacuum): 61 s on 16 vCPUs (AMD EPYC).", "Together these used 17 vCPU-hours.", "These runs were for 6 cuts of its faces together."]}}